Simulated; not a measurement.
{"formula": "SrPdPt2Si2", "space_group": "P-3m1", "property": "orbital make-up of the electronic states", "method": {"name": "r²SCAN, with Löwdin's projections of the states", "program": "our DFT code", "known_error": "In our tests on 61 crystals, our DFT code and VASP agreed within 0.05 eV on a centre and 1 point on a share nine times in ten, but another choice of orbitals often changes a share by 10 to 60% of itself, and typically moves a centre by 0.1 eV, or by 0.3 for an early metal's d and 0.7 for a metal's p."}, "notes": ["Our DFT code projects the states on free atoms' orbitals, made orthogonal by Löwdin's method, and our own script averages over energy, so counts and shares are approximate.", "A shell's centre is the mean energy of the middle 80% of its filled states, over all its element's atoms, and its marks are the means around their 10% and 90% points. Its count includes its share of the bonds, so a formally empty shell has one too.", "Energies are from the Fermi level, and states are counted down to −12 eV, or −17 for Si 3p. A shell may have gaps between its marks, so its centre is a mean and needn't be a level. Weight in a distant band can pull a mark far out, and the centre too.", "Densities of states are of both spins, and are converged to about 5%, except beside narrow peaks and in dips. Those at the Fermi level are averaged over about 0.1 eV, so beside a steep edge they take in its tail.", "The rest of the states lies in shells that aren't named, such as most elements' outer s, or in no orbital, as between the atoms. Most metals' empty p shells aren't projected on, so their neighbours' counts and shares take in part of that weight.", "The empty d shell of Sr is projected on for the shares, and not for the counts.", "The d shell of Sr is wide enough to take in part of the neighbours' states, so its weight at the Fermi level can be too high.", "These states are calculated without spin–orbit coupling, which would split Pt 5d."], "values": {"filled_shells": {"Pd 4d": {"electrons_per_atom": 9.3, "centre_eV": -3.48, "lower_mark_eV": -6.1, "upper_mark_eV": -1.8}, "Pt 5d": {"electrons_per_atom": 9.0, "centre_eV": -4.07, "lower_mark_eV": -6.3, "upper_mark_eV": -2.2}, "Si 3p": {"electrons_per_atom": 3.0, "centre_eV": -3.98, "lower_mark_eV": -6.9, "upper_mark_eV": -0.6}}, "states_at_the_fermi_level_per_eV_per_atom": 0.39, "mean_states_per_eV_per_atom_in_ranges_from_the_fermi_level": {"−1.5 to 0 eV": 0.41, "−0.3 to 0 eV": 0.46, "0 to 0.3 eV": 0.29, "0 to 1.5 eV": 0.32}, "shares_at_the_fermi_level_percent": {"Si 3p": 36, "Pt 5d": 21, "Sr 4d": 17, "Pd 4d": 10, "the rest": 16}, "states_at_the_fermi_level_per_eV_per_atom_of_its_element": {"Sr 4d": 0.4, "Pd 4d": 0.25, "Pt 5d": 0.24, "Si 3p": 0.42}}, "structure": {"cell": {"a": 4.184, "c": 7.332}, "sites": [["Sr", "1a", 0, 0, 0], ["Pd", "1b", 0, 0, 0.5], ["Pt", "2d", "1/3", "2/3", 0.3157], ["Si", "2d", "1/3", "2/3", 0.6727]], "relaxed_in": "r²SCAN", "starting_structure": "a calculated one from the Alexandria database"}, "ground_state": {"method": "r²SCAN", "program": "our DFT code", "energy_above_hull_meV_per_atom": 33, "magnetic_order": "none"}, "notes_on_the_results": {"notes": ["Within 1.5 eV of the Fermi level the density of states, per eV and atom and averaged over about 0.1 eV, is highest (0.51) at −1.15 eV. Within 1.5 eV of the Fermi level it is lowest (0.18) at +0.40 eV."]}, "run_times": {"this_property": ["Our DFT code, r²SCAN single point with density of states, 2 runs (6 atoms, 500 k-points, 2,916-point k-mesh for the density of states): 11 to 13 s each on 16 vCPUs (AMD EPYC).", "Of these, the runs added for the analysis of the shells (methods run: r²SCAN) used 3.5 vCPU-minutes.", "Of these, the runs added for the analysis of the Fermi level (methods run: r²SCAN) used 2.9 vCPU-minutes.", "A calculation may also rest on runs that weren't added for it."]}}